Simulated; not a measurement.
{"formula": "Co3Ni4", "space_group": "I4/mmm", "property": "electric field gradients and quadrupole couplings", "method": {"name": "r²SCAN", "program": "our DFT code", "known_error": "In our tests on 74 crystals, none a known magnet or with a U, 83 quadrupole couplings lay typically 10% from the measured ones, but small ones can be far off, and in four salts with nearly degenerate d orbitals Fe's Mössbauer splittings were mostly 1.6 to 3 times too large."}, "notes": ["The gradients are for atoms at rest. Vzz is the tensor's principal value of largest size. A coupling is the size of eQVzz/h, for the isotope's tabulated quadrupole moment Q (Stone, IAEA, INDC(NDS)-0833, 2021). A site's number counts its element's sites in the structure's order.", "The gradients are those of the magnetic state, whose order, uneven filling of the orbitals or slight distortion can give a site a gradient or an asymmetry that the structure's symmetry forbids. Where it makes a site's atoms differ, the largest is given. An NQR line leaves out the hyperfine field of that order, which would split it.", "The remaining notes are on the crystal's structure and ground state.", "r²SCAN puts the magnetic metals Cr, Fe and Co too low in energy beside many of their compounds, so one that has been made can seem unstable, most of all where that element is among its competing phases.", "r²SCAN can give a metal moments that are too large, or that the real one lacks, and can choose the wrong order."], "caution": "Some of these results are doubtful; see the notes after them.", "structure": {"cell": {"a": 2.459, "c": 24.513}, "sites": [["Co", "2a", 0, 0, 0], ["Co", "4e", 0, 0, 0.2855], ["Ni", "4e", 0, 0, 0.1434], ["Ni", "4e", 0, 0, 0.4287]], "relaxed_in": "r²SCAN", "starting_structure": "a calculated one from the Alexandria database"}, "values": {"sites": {"Co1": {"Vzz_1e21_V_per_m2": -1.23, "asymmetry": 0.0, "Vzz_axis": "along c", "isotope": "59Co", "quadrupole_coupling_size_MHz": 12.5, "highest_NQR_line_MHz": 2.68}, "Co2": {"Vzz_1e21_V_per_m2": 1.08, "asymmetry": 0.0, "Vzz_axis": "along c", "isotope": "59Co", "quadrupole_coupling_size_MHz": 10.9, "highest_NQR_line_MHz": 2.34}, "Ni1": {"Vzz_1e21_V_per_m2": -0.54, "asymmetry": 0.0, "isotope": "61Ni", "quadrupole_coupling_size_MHz": 2.13, "highest_NQR_line_MHz": 1.06}, "Ni2": {"Vzz_1e21_V_per_m2": -0.75, "asymmetry": 0.0, "isotope": "61Ni", "quadrupole_coupling_size_MHz": 2.93, "highest_NQR_line_MHz": 1.47}}}, "ground_state": {"method": "r²SCAN", "program": "our DFT code", "energy_above_hull_meV_per_atom": 19, "magnetic_order": "ferromagnetic"}, "notes_on_the_results": {"notes": ["By Löwdin's projections, Co1's d orbitals hold 7.73 electrons, and dxy + dx²−y² − (dxz + dyz)/2 − dz² is −0.03, with z along the axis of Vzz; Co2's d orbitals hold 7.75 electrons, and dxy + dx²−y² − (dxz + dyz)/2 − dz² is +0.05, with z along the axis of Vzz. These counts move charge from anions to cations, so they compare only between sites with like neighbours, and to about 0.03 electron. A positive imbalance makes Vzz more positive, but uneven p orbitals, which aren't counted, often outweigh it.", "The gradient at Ni1 and Ni2 is less sure than the known error says. In our repeats of gradients over 0.3 × 10²¹ V/m² that passed our other checks, our DFT code's and VASP's sizes differed by over a quarter at 17 of 48 sites of Ni and 12 of 44 of Ir, against 4% of all others.", "At Ni1 and Ni2, a coarser mesh of k-points may change the gradient by up to a quarter, or by 0.04 × 10²¹ V/m² where it is small."]}, "run_times": {"this_property": ["Our DFT code, r²SCAN single point with electric field gradients, 2 runs (7 atoms, spin-polarised): 42 s (2,592 k-points) and 92 s (5,408 k-points) on 16 vCPUs (AMD EPYC).", "Our DFT code, r²SCAN single point (7 atoms, 1,323 k-points, spin-polarised): 1.9 min on 4 vCPUs (AMD EPYC).", "Together these used 43 vCPU-minutes."]}}